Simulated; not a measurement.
{"molecule": "ZrCl2(NMe2)2", "what": "How dichlorobis(dimethylamido)zirconium ionises, takes up an electron and breaks into ions, in the gas", "formula": "C4H12Cl2N2Zr", "ligands": {"NMe2": "dimethylamido"}, "about": "Each species is calculated as one molecule in vacuum, in its lowest form found. Molecules are chosen to fill series, and some have never been made.", "series": ["The ions of MCl2(NMe2)2, in the gas", "The ions of Zr(NMe2)2X2, in the gas", "The ions of ZrCl2X2, in the gas", "The ions of ZrClₙ(NMe2)2, in the gas", "The ions of ZrCl₄₋ₙ(NMe2)ₙ, in the gas", "The ions of ZrCl2(NMe2)ₙ, in the gas", "Ions by the loss of Cl from MCl2(NMe2)2, in the gas", "Ions by the loss of X from Zr(NMe2)2X2, in the gas", "Ions by the loss of Cl from ZrCl2X2, in the gas", "Ions by the loss of Cl from ZrCl₄₋ₙ(NMe2)ₙ, in the gas", "Ions by the loss of Cl from ZrCl2(NMe2)ₙ, in the gas", "Ions by the loss of NMe2 from MCl2(NMe2)2, in the gas", "Ions by the loss of NMe2 from Zr(NMe2)2X2, in the gas", "Ions by the loss of X from ZrCl2X2, in the gas", "Ions by the loss of NMe2 from ZrClₙ(NMe2)2, in the gas", "Ions by the loss of NMe2 from ZrCl₄₋ₙ(NMe2)ₙ, in the gas"], "method": {"program": "PySCF 2.15.1, with density fitting. Our own code converges most of its orbitals, by direct minimisation, moves the atoms, and does some of its sums in a faster order.", "structures": "Relaxed in ωB97X-D3(BJ) and def2-TZVP (def2-SVP on C and H past 12 atoms), with core potentials beyond Kr, and with diffuse s and p functions for an anion. Differences of its forces gave the harmonic vibrations. Hirshfeld's charges and spins rest on spherical, spin-restricted Hartree–Fock atoms in their ground configurations, with fractional fillings.", "search": "A neutral's shapes, conformers and spins were searched with the learned potential OrbMol-v2, and then with DFT. Each ion was relaxed in its likely spins, first in def2-SVP, from the neutral's structure, from forms that the potential proposed and, with up to 8 atoms, from stretched and bent ones. NMe2⁺ also started with a hydrogen moved on to the radical's N, O or S. An ion is given in the lowest form that any start reached, even if its bonds changed. Other isomers weren't searched for, and may lie lower.", "energies": "Differences of single points on those structures, with all electrons and scalar relativity (X2C), in x2c-TZVPPall with diffuse s, p and d functions (on H, x2c-TZVPall with a diffuse s). Each electronic state is the lowest found in ωB97X-D3(BJ), and the other methods start from it. Open shells are unrestricted, and so is a singlet where that was found to lower it. The main method is ωB97M-V, whose VV10 term is added after convergence, and B2GP-PLYP is a double hybrid. Each species has the spin that is lowest in ωB97M-V, unless all three other functionals put another lower. PBE0, and r²SCAN more so, tend to spread a hole or an extra electron too widely, which makes such ions too stable. An anion counts only if it holds its electron, in ωB97M-V and at its own structure, since the energy of one that doesn't depends on the basis.", "shared_terms": "Every method's value includes the same spin–orbit shift, from two-component X2C with Boettger's screening, in a split-valence basis, with 30% exact and 70% non-collinear Slater exchange, whose spin part is scaled where a transition metal's spin would otherwise change. In tests that scaling itself lowered a state by up to 0.14 eV (2% of an ionisation energy), and which states had it isn't recorded. The shift can also miss much of a degenerate level's lowering, which matters most in small radicals of heavy metals. Adiabatic values and thresholds are for 0 K, with the same unscaled zero-point energies. Vertical ones have none. An affinity is positive where the anion lies below the neutral.", "neutrals_whose_search_was_refined_in_PBE0-D3(BJ)_in_dft": ["ZrCl2(NMe2)2", "ZrCl(NMe2)2", "ZrCl2(NMe2)", "NMe2"]}, "checks_against_measurements": ["On 24 measured vertical ionisation energies of transition metals' compounds (d⁰ and d¹⁰ halides and oxides, metallocenes and two carbonyls), ωB97M-V is off by a mean of 0.22 eV (2.3%), which passes the limit of 5% that was set beforehand, as do its trends. It had no case like this one, so this counts as unchecked.", "On 23 measured adiabatic ionisation energies of transition metals' compounds (small oxides, carbonyls, Cp compounds and three monofluorides), ωB97M-V is off by a mean of 0.22 eV (2.9%), which passes the limit of 5% that was set beforehand, as do its trends. It had no case like this one, so this counts as unchecked.", "On 36 measured adiabatic electron affinities of transition metals' compounds (mostly oxides and carbonyls, with only two halides), ωB97M-V is off by a mean of 0.20 eV (9.8%), which passes the limit of 12% that was set beforehand, as do its trends. It had no case like this one, so this counts as unchecked.", "On 14 measured vertical detachment energies (two thirds of them of metal halides' closed-shell anions), ωB97M-V is off by a mean of 0.13 eV (2.7%), but that is too few to judge. It gave no value for 1 more. Its mean signed error is -2.0%, and its largest is 0.22 eV. Its differences between related molecules are 17% off, and 5 of the 5 that are clearly not zero have the right sign. The other methods' mean errors are PBE0-D3(BJ) 11.1% on 14, r²SCAN-D4 15.0% on 14, B2GP-PLYP-D3(BJ) 5.4% on 14, CCSD(T) 1.2% on 14.", "On 16 measured thresholds of dissociative ionisation (of halomethanes, three hydrides and three carbonyls), ωB97M-V is off by a mean of 0.25 eV (2.1%), which passes the limit of 3% that was set beforehand, as do its trends. It had no case like this one, so this counts as unchecked.", "Vertical affinities and the other thresholds have no check of their own."], "check_of_the_search": "120 of these molecules, of up to 25 atoms, were drawn at random and calculated again from other starts, with twice the search. Of 63 main-group ones, 59 kept their ionisation energies and adiabatic affinity within 0.05 eV (about 0.5% of an ionisation energy), and in 1 a value changed by over 0.2 eV or only one search found the ion. Of 57 with a transition metal, 54 kept their ionisation energies and adiabatic affinity within 0.05 eV (about 0.5% of an ionisation energy), and in none a value changed by over 0.2 eV or only one search found the ion.", "check_in_a_second_code": "Psi4 1.11 repeated ωB97M-V's single points for 56 small molecules drawn at random, from its own first guess and with no search for the electronic state. Of 99 adiabatic ionisation energies and affinities, 88 agree within 0.02 eV (about 0.2% of an ionisation energy, or 1% of an affinity), and 9 differ by over 0.1 eV. In 8 of those Psi4's total energies are the higher, as they would be if it stopped in a higher state. The median difference is 0.3 meV. ", "ionisation": {"vertical_ionisation_energy": {"eV": {"ωB97M-V": 8.56, "PBE0-D3(BJ)": 8.38, "r²SCAN-D4": 8.15, "B2GP-PLYP-D3(BJ)": 8.56}, "agreement": "They agree on its sign, and span 0.41 eV (5% of ωB97M-V's).", "of_which_eV": {"spin–orbit": 0.0}}, "adiabatic_ionisation_energy": {"eV": {"ωB97M-V": 7.86, "PBE0-D3(BJ)": 7.63, "r²SCAN-D4": 7.51, "B2GP-PLYP-D3(BJ)": 7.82}, "agreement": "They agree on its sign, and span 0.35 eV (4% of ωB97M-V's).", "of_which_eV": {"zero-point": -0.04, "spin–orbit": 0.0}}, "the_ion's_relaxation_from_the_neutral's_structure_in_ωB97M-V_eV": -0.67, "the_orbital_that_is_emptied_in_ωB97M-V": {"percent_on": {"N 2p": 64, "H 1s": 16, "Zr 4d": 9, "Cl 3p": 6}, "rms_radius_Å": 1.7, "without_that_electron_it_is_a": "doublet"}}, "attachment": {"adiabatic_electron_affinity": {"eV": {"ωB97M-V": 0.55, "PBE0-D3(BJ)": 0.54, "r²SCAN-D4": 0.54, "B2GP-PLYP-D3(BJ)": 0.39}, "agreement": "They agree on its sign, and span 0.16 eV (29% of ωB97M-V's).", "of_which_eV": {"zero-point": 0.08, "spin–orbit": 0.0}}, "anion's_vertical_detachment_energy": {"eV": {"ωB97M-V": 1.15, "PBE0-D3(BJ)": 1.13, "r²SCAN-D4": 1.09, "B2GP-PLYP-D3(BJ)": 1.0}, "agreement": "They agree on its sign, and span 0.15 eV (13% of ωB97M-V's).", "of_which_eV": {"spin–orbit": 0.0}}, "the_extra_electron's_orbital_in_the_relaxed_anion_in_ωB97M-V": {"percent_on": {"Zr 4d": 77, "Zr 5s": 10, "Cl 3p": 5, "beyond the free atoms' filled and partly filled shells": 4}, "rms_radius_Å": 1.7, "without_that_electron_it_is_a": "singlet"}, "notes": ["At the neutral's structure, ZrCl2(NMe2)2⁻ isn't bound in these calculations, so no vertical affinity is given.", "With its dipole of 4.0 D in ωB97M-V, the neutral may hold an electron very weakly at its own structure, farther out than these bases reach."]}, "breaking": {"a_threshold_is": "The least energy that an electron has to bring, for two parts at rest in their lowest forms. An ion can appear later than that, since no barrier or rate of breaking is calculated, and attachment happens only at the molecule's resonances, which aren't calculated either. A negative threshold means that the step gives out energy. To break a bond into neutrals or an ion pair, an electron usually has to excite the molecule first, which can take several eV more than the energy given. Only the breaks that are listed were calculated, and another, such as one within a ligand or the loss of H2 or HX, may need less.", "breaks": [{"parts": [{"species": "ZrCl(NMe2)2", "name": "chlorobis(dimethylamido)zirconium", "spins": {"ZrCl(NMe2)2": "doublet", "ZrCl(NMe2)2⁺": "singlet", "ZrCl(NMe2)2⁻": "singlet"}, "in_ωB97M-V_eV": {"adiabatic ionisation energy": 5.94, "adiabatic electron affinity": 0.4}}, {"species": "Cl", "name": "chlorine atom", "spins": {"Cl": "doublet", "Cl⁺": "triplet", "Cl⁻": "singlet"}, "in_ωB97M-V_eV": {"adiabatic ionisation energy": 12.99, "adiabatic electron affinity": 3.59}}], "thresholds": [{"bond dissociation energy at 0 K": "ZrCl2(NMe2)2 → ZrCl(NMe2)2 + Cl", "eV": {"ωB97M-V": 5.24, "PBE0-D3(BJ)": 5.15, "r²SCAN-D4": 5.2, "B2GP-PLYP-D3(BJ)": 5.28}, "agreement": "They agree on its sign, and span 0.13 eV (2% of ωB97M-V's).", "of_which_eV": {"zero-point": -0.05, "spin–orbit": -0.04}}, {"dissociative ionisation": "e⁻ + ZrCl2(NMe2)2 → ZrCl(NMe2)2⁺ + Cl + 2 e⁻", "eV": {"ωB97M-V": 11.17, "PBE0-D3(BJ)": 11.06, "r²SCAN-D4": 11.14, "B2GP-PLYP-D3(BJ)": 11.14}, "agreement": "They agree on its sign, and span 0.11 eV (1% of ωB97M-V's).", "of_which_eV": {"zero-point": -0.01, "spin–orbit": -0.04}, "dissociation_energy_of_ZrCl2(NMe2)2⁺_into_these_in_ωB97M-V_eV": 3.32}, {"dissociative ionisation": "e⁻ + ZrCl2(NMe2)2 → ZrCl(NMe2)2 + Cl⁺ + 2 e⁻", "eV": {"ωB97M-V": 18.22, "PBE0-D3(BJ)": 18.12, "r²SCAN-D4": 18.23, "B2GP-PLYP-D3(BJ)": 18.16}, "agreement": "They agree on its sign, and span 0.11 eV (1% of ωB97M-V's).", "of_which_eV": {"zero-point": -0.05, "spin–orbit": -0.01}, "dissociation_energy_of_ZrCl2(NMe2)2⁺_into_these_in_ωB97M-V_eV": 10.37}, {"dissociative attachment": "e⁻ + ZrCl2(NMe2)2 → ZrCl(NMe2)2⁻ + Cl", "eV": {"ωB97M-V": 4.83, "PBE0-D3(BJ)": 4.87, "r²SCAN-D4": 4.94, "B2GP-PLYP-D3(BJ)": 4.87}, "agreement": "They agree on its sign, and span 0.11 eV (2% of ωB97M-V's).", "of_which_eV": {"zero-point": -0.11, "spin–orbit": -0.04}, "dissociation_energy_of_ZrCl2(NMe2)2⁻_into_these_in_ωB97M-V_eV": 5.39}, {"dissociative attachment": "e⁻ + ZrCl2(NMe2)2 → ZrCl(NMe2)2 + Cl⁻", "eV": {"ωB97M-V": 1.65, "PBE0-D3(BJ)": 1.63, "r²SCAN-D4": 1.63, "B2GP-PLYP-D3(BJ)": 1.77}, "agreement": "They agree on its sign, and span 0.14 eV (8% of ωB97M-V's).", "of_which_eV": {"zero-point": -0.05, "spin–orbit": 0.0}, "dissociation_energy_of_ZrCl2(NMe2)2⁻_into_these_in_ωB97M-V_eV": 2.2}, {"ion pair": "e⁻ + ZrCl2(NMe2)2 → ZrCl(NMe2)2⁺ + Cl⁻ + e⁻", "eV": {"ωB97M-V": 7.59, "PBE0-D3(BJ)": 7.54, "r²SCAN-D4": 7.56, "B2GP-PLYP-D3(BJ)": 7.63}, "agreement": "They agree on its sign, and span 0.09 eV (1% of ωB97M-V's).", "of_which_eV": {"zero-point": -0.01, "spin–orbit": 0.0}}]}, {"parts": [{"species": "ZrCl2(NMe2)", "name": "dichloro(dimethylamido)zirconium", "spins": {"ZrCl2(NMe2)": "doublet", "ZrCl2(NMe2)⁺": "singlet", "ZrCl2(NMe2)⁻": "singlet"}, "in_ωB97M-V_eV": {"adiabatic ionisation energy": 6.82, "adiabatic electron affinity": 0.83}}, {"species": "NMe2", "name": "dimethylaminyl radical", "spins": {"NMe2": "doublet", "NMe2⁺": "singlet", "NMe2⁻": "singlet"}, "in_ωB97M-V_eV": {"adiabatic ionisation energy, to NMe2⁺ (rearranged)": 5.76, "adiabatic electron affinity": 0.47}, "notes": ["NMe2⁺ has 1 stretched or broken C–H bond (1.97 Å) and 1 new N–H contact at a bonding distance (1.02 Å).", "In the search's def2-SVP, the lowest form with the neutral's bonds is a triplet 3.2 eV higher, which may not be a minimum."]}], "thresholds": [{"bond dissociation energy at 0 K": "ZrCl2(NMe2)2 → ZrCl2(NMe2) + NMe2", "eV": {"ωB97M-V": 3.78, "PBE0-D3(BJ)": 3.68, "r²SCAN-D4": 3.6, "B2GP-PLYP-D3(BJ)": 3.93}, "agreement": "They agree on its sign, and span 0.33 eV (9% of ωB97M-V's).", "of_which_eV": {"zero-point": -0.13, "spin–orbit": 0.0}}, {"dissociative ionisation": "e⁻ + ZrCl2(NMe2)2 → ZrCl2(NMe2)⁺ + NMe2 + 2 e⁻", "eV": {"ωB97M-V": 10.6, "PBE0-D3(BJ)": 10.46, "r²SCAN-D4": 10.37, "B2GP-PLYP-D3(BJ)": 10.67}, "agreement": "They agree on its sign, and span 0.30 eV (3% of ωB97M-V's).", "of_which_eV": {"zero-point": -0.1, "spin–orbit": 0.0}, "dissociation_energy_of_ZrCl2(NMe2)2⁺_into_these_in_ωB97M-V_eV": 2.74}, {"dissociative ionisation": "e⁻ + ZrCl2(NMe2)2 → ZrCl2(NMe2) + NMe2⁺ (rearranged) + 2 e⁻", "eV": {"ωB97M-V": 9.54, "PBE0-D3(BJ)": 9.57, "r²SCAN-D4": 9.59, "B2GP-PLYP-D3(BJ)": 9.66}, "agreement": "They agree on its sign, and span 0.12 eV (1% of ωB97M-V's).", "of_which_eV": {"zero-point": 0.02, "spin–orbit": 0.0}, "dissociation_energy_of_ZrCl2(NMe2)2⁺_into_these_in_ωB97M-V_eV": 1.68}, {"dissociative attachment": "e⁻ + ZrCl2(NMe2)2 → ZrCl2(NMe2)⁻ + NMe2", "eV": {"ωB97M-V": 2.95, "PBE0-D3(BJ)": 3.02, "r²SCAN-D4": 2.98, "B2GP-PLYP-D3(BJ)": 3.13}, "agreement": "They agree on its sign, and span 0.18 eV (6% of ωB97M-V's).", "of_which_eV": {"zero-point": -0.16, "spin–orbit": 0.0}, "dissociation_energy_of_ZrCl2(NMe2)2⁻_into_these_in_ωB97M-V_eV": 3.5}, {"dissociative attachment": "e⁻ + ZrCl2(NMe2)2 → ZrCl2(NMe2) + NMe2⁻", "eV": {"ωB97M-V": 3.31, "PBE0-D3(BJ)": 3.28, "r²SCAN-D4": 3.2, "B2GP-PLYP-D3(BJ)": 3.46}, "agreement": "They agree on its sign, and span 0.26 eV (8% of ωB97M-V's).", "of_which_eV": {"zero-point": -0.2, "spin–orbit": 0.0}, "dissociation_energy_of_ZrCl2(NMe2)2⁻_into_these_in_ωB97M-V_eV": 3.86}, {"ion pair": "e⁻ + ZrCl2(NMe2)2 → ZrCl2(NMe2)⁻ + NMe2⁺ (rearranged) + e⁻", "eV": {"ωB97M-V": 8.71, "PBE0-D3(BJ)": 8.9, "r²SCAN-D4": 8.97, "B2GP-PLYP-D3(BJ)": 8.86}, "agreement": "They agree on its sign, and span 0.26 eV (3% of ωB97M-V's).", "of_which_eV": {"zero-point": -0.01, "spin–orbit": 0.0}}]}], "notes": ["In ωB97M-V the lowest dissociative ionisation here is e⁻ + ZrCl2(NMe2)2 → ZrCl2(NMe2) + NMe2⁺ (rearranged) + 2 e⁻, at 9.54 eV. It's the lowest in the other methods too.", "Of the thresholds given, the lowest whose ion keeps its own bonds is e⁻ + ZrCl2(NMe2)2 → ZrCl2(NMe2)⁺ + NMe2 + 2 e⁻, at 10.60 eV.", "In ωB97M-V the lowest dissociative attachment here is e⁻ + ZrCl2(NMe2)2 → ZrCl(NMe2)2 + Cl⁻, at 1.65 eV. It's the lowest in the other methods too."]}, "structures": [{"species": "ZrCl2(NMe2)2", "spin": "singlet", "in_ωB97X-D3(BJ)": {"parts": [{"part": "Zr", "count": 1, "Hirshfeld_charge_e": 0.62}, {"part": "Cl", "count": 1, "distances_Å": {"Zr–Cl": 2.387}, "Hirshfeld_charge_e": -0.26}, {"part": "Cl", "count": 1, "distances_Å": {"Zr–Cl": 2.374}, "Hirshfeld_charge_e": -0.24}, {"part": "NMe2", "count": 2, "distances_Å": {"Zr–N": 1.991}, "Hirshfeld_charge_e": -0.06}], "angles_degrees": {"Cl–Zr–Cl": [113], "Cl–Zr–N": [107, 109, 110, 111], "N–Zr–N": [106]}, "zero_point_energy_eV": 4.54, "atoms_Å": "Zr 0.000 0.000 0.000; Cl -0.440 2.147 -0.945; Cl -1.694 -0.737 1.492; C 2.220 -0.408 2.232; N 1.769 -0.012 0.913; C 2.809 0.541 0.058; H 2.644 0.450 2.785; H 2.999 -1.191 2.169; H 1.377 -0.809 2.814; H 2.392 0.824 -0.928; H 3.617 -0.191 -0.127; H 3.254 1.455 0.491; C -1.102 -1.363 -2.248; N 0.153 -1.288 -1.514; C 1.203 -2.129 -2.044; H -1.521 -2.386 -2.238; H -0.984 -1.035 -3.297; H -1.862 -0.700 -1.790; H 2.117 -2.018 -1.442; H 0.911 -3.196 -2.027; H 1.444 -1.863 -3.091"}}, {"species": "ZrCl2(NMe2)2⁺", "spin": "doublet", "⟨S²⟩_in_ωB97M-V": 0.77, "starts_relaxed": {"by the learned potential": 28, "by DFT": 3}, "in_ωB97X-D3(BJ)": {"parts": [{"part": "Zr", "count": 1, "Hirshfeld_charge_e": 0.74, "Hirshfeld_spin": -0.04}, {"part": "Cl", "count": 2, "distances_Å": {"Zr–Cl": 2.32}, "Hirshfeld_charge_e": -0.14, "Hirshfeld_spin": 0.0}, {"part": "NMe2", "count": 1, "distances_Å": {"Zr–N": 1.966}, "Hirshfeld_charge_e": 0.12, "Hirshfeld_spin": 0.16}, {"part": "NMe2", "count": 1, "distances_Å": {"Zr–N": 2.195}, "Hirshfeld_charge_e": 0.42, "Hirshfeld_spin": 0.89}], "angles_degrees": {"Cl–Zr–Cl": [121], "Cl–Zr–N": [106, 113], "N–Zr–N": [95]}, "zero_point_energy_eV": 4.501, "atoms_Å": "Zr 0.000 0.000 0.000; Cl -1.762 0.246 1.488; Cl -0.169 -1.458 -1.796; C 0.689 2.923 0.324; N 0.851 1.708 -0.474; C 1.652 1.888 -1.684; H 0.070 2.725 1.213; H 1.672 3.297 0.655; H 0.196 3.711 -0.269; H 1.729 0.944 -2.245; H 1.189 2.641 -2.344; H 2.668 2.228 -1.423; C 2.761 -1.508 0.620; N 1.688 -0.732 1.197; C 1.820 -0.426 2.602; H 3.732 -1.028 0.833; H 2.777 -2.509 1.091; H 2.626 -1.628 -0.463; H 0.974 0.175 2.959; H 2.768 0.113 2.779; H 1.865 -1.368 3.180"}}, {"species": "ZrCl2(NMe2)2⁻", "spin": "doublet", "⟨S²⟩_in_ωB97M-V": 0.75, "starts_relaxed": {"by the learned potential": 28, "by DFT": 3}, "in_ωB97X-D3(BJ)": {"parts": [{"part": "Zr", "count": 1, "Hirshfeld_charge_e": 0.4, "Hirshfeld_spin": 0.8}, {"part": "Cl", "count": 2, "distances_Å": {"Zr–Cl": 2.492}, "Hirshfeld_charge_e": -0.39, "Hirshfeld_spin": 0.04}, {"part": "NMe2", "count": 2, "distances_Å": {"Zr–N": 2.062}, "Hirshfeld_charge_e": -0.31, "Hirshfeld_spin": 0.07}], "angles_degrees": {"Cl–Zr–Cl": [132], "Cl–Zr–N": [100], "N–Zr–N": [128]}, "zero_point_energy_eV": 4.458, "atoms_Å": "Zr 0.000 0.000 0.000; Cl -0.930 2.259 -0.494; Cl -0.812 -1.833 1.480; C 1.423 1.166 2.236; N 1.736 0.529 0.978; C 3.145 0.423 0.732; H 1.797 2.211 2.292; H 1.827 0.611 3.110; H 0.325 1.218 2.379; H 3.323 -0.074 -0.237; H 3.671 -0.172 1.513; H 3.647 1.416 0.695; C -1.599 -1.085 -2.154; N -0.201 -0.896 -1.845; C 0.677 -1.382 -2.869; H -1.871 -2.156 -2.276; H -1.912 -0.544 -3.074; H -2.232 -0.694 -1.332; H 1.727 -1.215 -2.577; H 0.552 -2.473 -3.055; H 0.517 -0.871 -3.846"}}], "run_times": ["ωB97X-D3(BJ) relaxations of a neutral species, with its vibrations, and its single points in four functionals and with spin–orbit coupling, and its ions at that structure, its Hartree–Fock orbitals and its dipole in small fields, in PySCF (21 atoms): 1,173 s on 16 vCPUs (AMD EPYC).", "search over the ions' shapes, conformers and spins, with the learned potential OrbMol-v2, 4 runs (9 to 21 atoms): 67 to 102 s each on 4 vCPUs (AMD EPYC, Intel Xeon).", "ωB97X-D3(BJ) relaxations of a cation, with its vibrations, and its single points in four functionals and with spin–orbit coupling, in PySCF (21 atoms): 1,073 s on 16 vCPUs (AMD EPYC).", "ωB97X-D3(BJ) relaxations of an anion, with its vibrations, and its single points in four functionals and with spin–orbit coupling, in PySCF (21 atoms): 1,557 s on 16 vCPUs (AMD EPYC).", "ωB97X-D3(BJ) relaxations of a neutral species, with its vibrations, and its single points in four functionals and with spin–orbit coupling, and its ions at that structure, its Hartree–Fock orbitals and its dipole in small fields, in PySCF, 2 runs (12 to 20 atoms): 1,423 to 1,619 s each on 8 vCPUs (AMD EPYC).", "ωB97X-D3(BJ) relaxations of a cation, with its vibrations, and its single points in four functionals and with spin–orbit coupling, in PySCF, 2 runs (12 to 20 atoms): 929 to 1,878 s each on 8 vCPUs (AMD EPYC).", "ωB97X-D3(BJ) relaxations of an anion, with its vibrations, and its single points in four functionals and with spin–orbit coupling, in PySCF, 2 runs (12 to 20 atoms): 1,235 to 3,645 s each on 8 vCPUs (AMD EPYC).", "ωB97X-D3(BJ) relaxations of a neutral species, with its vibrations, and its single points in four functionals and with spin–orbit coupling, and its ions at that structure, its Hartree–Fock orbitals and its dipole in small fields, in PySCF, 2 runs (1 to 9 atoms): 20 to 333 s each on 4 vCPUs (AMD EPYC).", "ωB97X-D3(BJ) relaxations of a cation, with its vibrations, and its single points in four functionals and with spin–orbit coupling, in PySCF, 2 runs (1 to 9 atoms): 14 to 185 s each on 4 vCPUs (AMD EPYC, Intel Xeon).", "ωB97X-D3(BJ) relaxations of an anion, with its vibrations, and its single points in four functionals and with spin–orbit coupling, in PySCF, 2 runs (1 to 9 atoms): 13 to 236 s each on 4 vCPUs (AMD EPYC)."]}